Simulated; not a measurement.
{"material": "amorphous Si₆₁Al₃₉ oxynitride with 26% N", "nominal_atomic_percent": {"Al": 15.02, "N": 15.99, "O": 45.51, "Si": 23.49}, "how_its_cells_were_made": "The learned potential PET-MAD-S 1.6 cooled 6 melts of about 100 atoms (starting temperature 3900 to 4200 K) at 86 to 92 K/ps, with its pressure corrected to DFT's, to 45% of their starting temperature, and then to 300 K in a few ps. VASP, in r²SCAN+rVV10 without spin, then relaxed each glass's atoms and volume at 0 K. Springs kept the hot anions from pairing. So fast a quench leaves more disorder than a real glass has, and the composition may really crystallise or unmix.", "cell": "Number 6 of 6. One cell's values scatter about the glass's.", "atoms_in_the_cell": {"Al": 14, "N": 16, "O": 45, "Si": 24}, "structure": {"method": "A learned potential's quench, last relaxed in r²SCAN+rVV10 by our DFT code.", "cubic_cell_side_angstrom": 10.603, "positions_angstrom": {"Al": [[1.9, 6.4, 7.75], [4.18, 8.63, 1.66], [5.79, 5.85, 7.57], [4.88, 9.56, 6.73], [1.72, 7.16, 4.67], [5.16, 3.01, 6.13], [8.75, 8.89, 0.36], [1.21, 2.51, 1.59], [0.28, 5.32, 2.65], [5.92, 8.24, 4.04], [7.27, 9.84, 8.82], [0.67, 7.34, 10.04], [6.61, 6.82, 1.89], [6.46, 9.98, 1.3]], "N": [[4.23, 9.5, 8.54], [4.67, 10.42, 0.62], [3.02, 5.79, 4.61], [3.48, 3.03, 5.55], [6.73, 9.31, 7.19], [5.73, 6.32, 3.64], [8.07, 2.13, 3.06], [3.77, 0.28, 5.74], [1.31, 1.39, 4.78], [5.15, 2.99, 8.02], [6.27, 5.35, 0.82], [1.18, 7.33, 6.4], [9.58, 3.03, 5.23], [10.51, 3.21, 8.22], [5.94, 8.52, 2.24], [4.55, 8.58, 5.16]], "O": [[6.94, 5.29, 8.71], [8.33, 7.26, 1.5], [3.82, 5.09, 2.05], [3.61, 10.09, 2.89], [2.44, 3.64, 8.97], [6.23, 0.77, 9.07], [8.26, 10.37, 1.57], [3.6, 1.42, 9.48], [1.82, 9.3, 4.38], [3.01, 5.24, 7.17], [2.29, 7.51, 9.15], [7.01, 9.08, 10.41], [5.5, 4.79, 6.09], [0.22, 6.24, 1.0], [6.84, 6.67, 6.23], [9.3, 4.61, 2.8], [10.47, 9.71, 5.85], [7.52, 4.52, 4.58], [9.94, 1.14, 7.14], [0.87, 3.66, 0.32], [5.67, 0.88, 2.55], [9.05, 7.85, 6.86], [7.52, 8.51, 4.66], [0.76, 5.69, 9.03], [5.62, 3.35, 2.52], [6.11, 2.2, 4.91], [1.19, 4.12, 5.65], [8.76, 4.9, 10.59], [0.98, 3.57, 3.1], [7.76, 2.56, 7.46], [0.73, 0.77, 9.42], [10.38, 1.51, 1.61], [3.33, 7.54, 2.76], [9.39, 7.39, 9.92], [4.15, 7.77, 0.17], [4.69, 6.94, 8.26], [2.87, 1.79, 1.79], [2.02, 1.49, 7.33], [4.47, 3.54, 0.03], [0.35, 8.94, 8.31], [0.51, 6.67, 3.61], [8.95, 10.13, 9.44], [7.1, 3.04, 10.02], [9.94, 10.57, 3.56], [0.21, 9.09, 0.22]], "Si": [[7.2, 4.69, 10.16], [9.17, 0.89, 2.44], [3.91, 7.96, 9.22], [3.46, 9.71, 4.56], [9.25, 6.3, 0.53], [3.94, 6.14, 3.3], [6.61, 2.39, 8.62], [0.61, 1.64, 8.05], [0.63, 2.99, 4.66], [0.55, 10.44, 4.61], [10.58, 8.41, 6.78], [6.43, 5.58, 4.99], [4.06, 0.75, 1.92], [7.61, 8.24, 6.24], [9.34, 2.66, 6.95], [2.77, 4.56, 5.73], [8.65, 3.6, 3.88], [10.56, 9.98, 9.47], [5.04, 4.31, 1.34], [2.7, 1.57, 5.85], [3.88, 2.99, 9.22], [4.57, 0.17, 9.56], [0.91, 4.07, 9.36], [6.37, 2.16, 3.34]]}}, "density": {"method": "The volume that VASP's r²SCAN+rVV10 gave after the learned potential's quench.", "known_error": "It was 4% from the measured density (root mean square) in 45 oxide glasses and dense films.", "g_per_cm3": 2.78}, "thermal_conductivity": {"method": "Calculated by the harmonic theory of Allen and Feldman, in r²SCAN+rVV10 without spin, by our plane-wave PAW DFT code. That relaxed the cell's atoms again at its volume, to 0.003 eV/Å, and found its force constants by perturbation theory, at 500 eV and Γ. They were interpolated to 4×4×4 wavevectors, with the long-ranged forces of the Born charges. A mode's diffusivity sums its couplings to the others by the heat flux, and we gave that sum's delta function a Gaussian's standard deviation of 1.6 meV, which is four spacings of the lower half of the modes. The modes have Bose–Einstein statistics, and the structure is frozen at every temperature. Anharmonicity, the long free paths of sound waves, any electrons' heat and a film's interfaces are left out.", "known_error": "It usually reads low, and it failed its check on films. For about 55 bulk oxide glasses at room temperature, it gave a median 0.8 of the measured value, and 0.65 to 1.1 for eight in ten. About a quarter of those were measured as diffusivities, which we multiplied by our own heat capacities. For 19 oxide and nitride films the median was 0.8 too, but that range was 0.5 to 1.6, and it predicted the changes between one laboratory's films no better than assuming none. In–Zn and In–Ga–Zn oxides read 0.45 to 0.75, and no oxide of Hf or Zr could be checked. Other temperatures are nearly unchecked, and the cold values can be much lower still, as Si₃N₄'s was at 100 K.", "at_300_k_w_per_m_k": 1.15, "along_x_y_and_z_at_300_k_w_per_m_k": [1.16, 1.11, 1.17], "by_temperature_w_per_m_k": {"100 K": 0.488, "150 K": 0.737, "200 K": 0.919, "250 K": 1.05, "300 K": 1.15, "400 K": 1.28, "500 K": 1.36, "600 K": 1.41}}, "dielectric_response": {"method": "Perturbation theory in r²SCAN+rVV10 by our DFT code, on a shifted 2×2×2 mesh, with the ions' part from the harmonic modes at Γ. One soft mode can dominate that part in a cell.", "known_error": "These weren't themselves checked against measurements. In 356 oxide cells both constants were a median 2% above those of a method in VASP, whose static constant erred by about 25% against measured oxides. That one was 1.6 to 1.8 times too high for five of nine films with much La or Zr, and only 0.4 to 0.6 of the four highest measured constants, those of Nb₂O₅, SrTa₂O₆, LaLuO₃ and a bismuth borate.", "electronic_dielectric_constant": 2.86, "static_dielectric_constant": 6.77, "mean_born_charges_e": {"Al": 2.76, "N": -2.12, "O": -1.81, "Si": 3.21}}, "run_times": ["r²SCAN+rVV10 relaxation, perturbation theory with a field and Allen–Feldman sums in our DFT code (99 atoms): 474 s on 16 vCPUs (AMD EPYC)."]}